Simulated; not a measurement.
{"formula": "Li3AuSe2", "space_group": "Ibam", "property": "refractive index and optical absorption", "method": {"name": "r²SCAN by independent particles, moved to HSE06's gap, without excitons, local fields, phonons or spin–orbit coupling", "program": "dft", "known_error": "In our tests on 54 crystals with direct gaps over 1.2 eV, it missed the refractive index measured below the gap by 3% on average, while Abbe numbers were about a quarter too high, and absorption near the edge was often only half the measured."}, "notes": ["If p, d or f levels of Au form a band edge, spin–orbit coupling mixes them, which can brighten a weak or forbidden transition, though not one that parity forbids, and can shrink the spread between polarisations.", "The onsets share the error of HSE06's gap. In our tests on 150 semiconductors to which it gave 1 to 4 eV, HSE06 missed the measured gap by 0.3 eV on average, and was up to about 1 eV too narrow in ionic ones.", "Coordinates of k are in the reciprocal axes of the conventional cell.", "The remaining notes are on the crystal's structure and ground state.", "The gap in r²SCAN is typically 20 to 30% too narrow, by our tests.", "With spin–orbit coupling a gap in r²SCAN is usually too narrow, so it needn't be nearer the real one than the gap without."], "caution": "Some of these results are doubtful; see the notes after them.", "values": {"refractive_index_at_long_wavelengths": 2.36, "electronic_permittivity": 5.59, "refractive_index_at_589_nm": 2.51, "refractive_index_at_589_nm_by_polarisation": {"along a": 2.56, "along b": 2.52, "along c": 2.46}, "birefringence_at_long_wavelengths": 0.106, "birefringence_at_589_nm": 0.107, "abbe_number": 12, "onset_of_direct_absorption_at_1_per_μm_eV": 3.49, "onset_above_band_gap_eV": 0.63, "onset_of_direct_absorption_at_10_per_μm_eV": 3.8, "direct_absorption_at_589_nm_per_μm": 0, "efficiency_of_an_ideal_solar_cell_0.5_μm_thick_by_direct_absorption_percent": 1.4}, "structure": {"cell": {"a": 6.087, "b": 11.684, "c": 6.59}, "sites": [["Li", "4a", 0, 0, 0.25], ["Li", "8g", 0, 0.2786, 0.25], ["Au", "4d", 0.5, 0, 0], ["Se", "8j", 0.2046, 0.141, 0]], "relaxed_in": "r²SCAN", "starting_structure": "a calculated one, made by putting other elements into a structure from the Materials Project or the Crystallography Open Database and relaxing it with the learned potential PET-OMat"}, "ground_state": {"method": "r²SCAN", "program": "dft", "energy_above_hull_meV_per_atom": 2, "magnetic_order": "none"}, "notes_on_the_results": {"notes": ["Every transition is moved up by 0.41 eV, which makes the least direct gap 3.04 eV, as in HSE06. The band gap in HSE06 is 2.86 eV, and without phonons nothing is absorbed between the two.", "The transition across r²SCAN's least direct gap, at the zone-boundary point k = (0, 1, 0), is weak: its Kane energy 2|p|²/m is 0.24 eV, as a mean over polarisations (0.00 along a, 0.73 along b and 0.00 along c). That is summed over the 2 transitions within about 0.03 eV of the lowest. The first transition at that point whose mean Kane energy is 1 eV or more lies 0.66 eV higher.", "Direct absorption that is under 1 per μm, but can still matter in a thick piece, begins at the least direct gap of 3.04 eV.", "Some polarisation reaches 1 per μm at 3.48 eV, and at 3.77 eV all of them do, a spread of 0.29 eV. By axis, it is first reached at 3.48 eV along a, 3.77 eV along b and 3.51 eV along c.", "Up to 10 eV, the mean ε₂, smoothed by 0.1 eV, has peaks of 9.4 at 4.4 eV and 11 at 5.6 eV.", "Sunlight (AM1.5G) offers 2.7 mA/cm² above the band gap of 2.86 eV, of which a film 500 nm thick on a mirror, with no reflection at its front, absorbs 0.6 by direct transitions. With only the radiative loss of a perfect absorber with that gap, a film's efficiency would be 1.4%.", "Spin–orbit coupling, which is left out, narrows the least direct gap by 0.21 eV, and may move the onsets by as much.", "The remaining notes are on the crystal's structure and ground state.", "Learned potentials relaxed some other structures of this formula and put them higher, and DFT didn't calculate them, so one may still be lower."]}, "run_times": {"this_property": ["HSE06 single point with band energies (12 atoms, 48 k-points, bands at 1 k-point): 38 s on 16 vCPUs (Intel Xeon).", "r²SCAN single point with independent-particle optics (12 atoms, 75 k-points, 106 bands, k·p interpolation between the k-points): 32 s on 4 vCPUs (AMD EPYC).", "r²SCAN single point with independent-particle optics (12 atoms, 75 k-points, 1 k-point for the optics, 22 empty bands): 20 s on 4 vCPUs (Intel Xeon).", "Together these used 14 vCPU-minutes."]}}